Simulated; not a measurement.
{"material": "amorphous InGaZnO₄", "defect": "Tl in place of In", "method": "These results are calculated by density functional theory, in the hybrid HSE06 unless a key names another functional. The film is modelled by 6 periodic cells, with no surface, which were chosen from 8 for a low energy and a wide gap. First the learned potential PET-MAD-S 1.6 quenched them from the melt at about 60 K/ps, with springs to keep hot anions from pairing. r²SCAN then aged each by keeping whichever of over 100 local disturbances lowered it, and r²SCAN+rVV10 relaxed it to zero stress. Plain r²SCAN then relaxed its atoms once more. Each site is a random In atom of a cell. The film only relaxes about the defect, and isn't melted or annealed with it, so an impurity that was there during growth may be bonded otherwise. Our plane-wave PAW DFT code relaxed each charge at fixed volume and spin, first in r²SCAN (500 eV) from distorted starts and from the neighbouring charges' structures, and then in HSE06 (450 eV) from the best of those, at the k-point (¼, ¼, ¼), with Γ too for the band edges. Spin–orbit coupling and zero-point motion are left out. Charged cells have Kumagai and Oba's correction, and vertical levels that of Gake et al., both in our own code, with the film's dielectric constants from perturbation theory in r²SCAN, at Γ in one to three of its cells.", "known_error": "In our tests, mostly on vacancies, H and main-group guests in oxides and nitrides, a site's thermodynamic level in HSE06 moved by 0.05 eV in VASP at the same structures (root mean square), by 0.2 in a cell four times as large, and by 0.2 with 60% more starts, which moved a mean of six sites by 0.1. Most hardly moved, and a few by 1 eV or more. Those starts moved HSE06's vertical levels by 0.4 eV, and formation energies in both HSE06 and r²SCAN by 0.2, apart from two sites in Si₃N₄. Where we compared them, HSE06's gaps of such cells lay from about 1.5 eV under measured ones (SiO₂ and AlN) to about 1 over (Nb₂O₅), so whether a level near an edge is in a real film's gap isn't settled.", "check_against_measurements": "In HSE06, eleven vertical levels in amorphous oxides were 0.9 eV from measured absorption, photoemission and detrapping energies (root mean square), which misses our bar of 0.6, though an absorption also has the attraction that these leave out. The error in a change was 1.2 eV, against 2.1 for predicting none. HSE06's thermodynamic levels in two silicate glasses failed against redox potentials in melts: under 80% of pairs were in order, and changes were worse than predicting none. A melt compensates each charge and these cells don't, and the errors follow the defect's charge, by about 1 eV for each unit.", "definitions": "A level is the Fermi level at which two relaxed charges are equal in energy, whatever barrier lies between them. A vertical level keeps the atoms of its first charge, and has no attraction between electron and hole. Each method's edges are its own highest filled and lowest empty levels of the same cell with nothing added. They can be tail states, and they and the film's own traps can lie on the miscoordinated atoms that a fast quench leaves. U is the level at which a charge gains an electron less that at which it loses one. It is given only at sites where every carrier is on or beside the defect, and the spin on the Tl changes in both steps with no bond between anions made or broken, so its mean needn't be the difference of the mean levels. A carrier counts as spread if under about half of it lies in a sphere of 15 atoms' volume. So small a cell can't hold a shallow, hydrogen-like state. A state with no unpaired electron is spin-restricted. Each method has its own state of each charge, which is the lowest that it found, except that one with a spread carrier has to be 0.7 eV lower to count, and one with a carrier trapped elsewhere 0.5 eV. Charges that weren't tried can be lower, as the film itself can trap further carriers. A bond is any contact within 0.45 Å of the covalent radii's sum that no third atom bridges at over 80°. Formation energies have the Fermi level at the method's own valence edge, and exchange atoms with hcp Tl and tetragonal In. They leave out what the glass itself gained, where undoing the defect shows a gain. If the Tl held all the change, its formal valence would be the charge plus 3. An atom's spin or share is that in its Voronoi cell.", "charges_tried": ["+1", "0", "−1", "−2"], "site": "2 of 6", "place_angstrom": [6.45, 4.66, 0.59], "bonds_of_the_In_that_was_there_in_r2scan": "O at 2.06, O at 2.07, O at 2.08, O at 2.19, O at 2.38 Å", "the_host_cells_atoms_by_number_of_bonds_in_r2scan": {"Ga": {"4": 6, "5": 8, "6": 1}, "In": {"5": 10, "6": 5}, "O": {"3": 24, "4": 36}, "Zn": {"4": 9, "5": 6}}, "structure_before_relaxing_made_from_the_r2scan_host": {"lattice_angstrom": [[10.762, 0.066, 0.097], [0.063, 10.805, 0.177], [0.095, 0.18, 10.939]], "positions_angstrom": {"Ga1": [2.59, 1.94, 9.95], "Ga2": [9.46, 5.18, 1.3], "Ga3": [8.39, 5.13, 3.94], "Ga4": [1.26, 4.55, 8.1], "Ga5": [6.29, 9.72, 11.12], "Ga6": [4.01, 0.73, 1.12], "Ga7": [6.74, 2.55, 2.58], "Ga8": [10.68, 6.8, 5.81], "Ga9": [8.2, 8.57, 4.91], "Ga10": [0.87, 7.82, 10.65], "Ga11": [3.27, 10.95, 4.59], "Ga12": [10.82, 9.31, 8.26], "Ga13": [5.03, 8.96, 6.16], "Ga14": [10.84, 10.17, 5.41], "Ga15": [7.65, 3.0, 7.92], "In16": [9.28, 6.02, 9.02], "In17": [0.11, 2.49, 3.29], "In18": [4.53, 4.32, 8.61], "In19": [1.58, 4.73, 0.12], "In20": [3.79, 6.86, 1.08], "In21": [5.02, 1.25, 7.4], "In22": [2.47, 7.81, 7.76], "In23": [7.12, 6.26, 6.6], "In24": [5.58, 7.35, 9.18], "In25": [9.94, 1.98, 0.24], "In26": [10.5, 1.49, 8.12], "In27": [7.66, 9.73, 8.04], "In28": [9.11, 10.71, 2.88], "In29": [1.54, -0.77, 1.87], "O30": [0.79, 1.58, 9.8], "O31": [6.65, 2.2, 6.33], "O32": [8.01, 4.81, 7.81], "O33": [10.56, 5.55, 7.14], "O34": [3.7, 5.92, 4.23], "O35": [1.93, 3.27, 3.97], "O36": [2.5, 5.78, 7.56], "O37": [8.74, 2.41, 9.47], "O38": [5.19, 3.3, 3.35], "O39": [0.21, 6.23, 1.0], "O40": [3.24, 0.99, 2.78], "O41": [0.17, 4.73, 9.59], "O42": [0.91, 6.65, 4.17], "O43": [9.47, 10.35, 9.03], "O44": [1.7, 10.01, 4.28], "O45": [2.45, 6.85, 10.43], "O46": [6.78, 5.02, 4.88], "O47": [5.78, 6.3, 1.88], "O48": [5.98, 2.78, 8.81], "O49": [10.55, 3.63, 1.44], "O50": [3.52, 1.16, 5.84], "O51": [9.92, 0.97, 4.46], "O52": [4.34, 8.73, 8.19], "O53": [4.11, 3.74, 6.53], "O54": [4.89, 8.53, 10.82], "O55": [5.25, 6.01, 7.52], "O56": [10.02, 9.07, 4.0], "O57": [6.51, 7.97, 5.59], "O58": [0.98, 3.03, 7.03], "O59": [4.65, 9.75, 4.46], "O60": [8.87, 6.41, 2.65], "O61": [7.66, 8.47, 0.38], "O62": [3.41, 2.37, 0.53], "O63": [7.3, 1.08, 3.52], "O64": [8.87, 6.82, 5.34], "O65": [8.54, 0.46, 0.73], "O66": [9.07, 2.29, 6.86], "O67": [7.85, 4.05, 2.41], "O68": [2.81, 10.54, 0.41], "O69": [7.53, 7.61, 8.38], "O70": [5.66, 10.69, 1.51], "O71": [9.84, 4.11, 4.41], "O72": [6.04, 10.35, 6.89], "O73": [6.3, 2.59, 0.79], "O74": [10.92, 0.94, 1.97], "O75": [0.5, 8.24, 6.59], "O76": [1.64, 9.1, 9.21], "O77": [10.29, 7.79, 9.43], "O78": [2.63, 3.78, 9.35], "O79": [3.59, 0.92, 8.82], "O80": [8.37, 5.52, 10.86], "O81": [0.57, 10.71, 7.01], "O82": [2.87, 4.91, 1.76], "O83": [3.44, 7.96, 5.93], "O84": [5.09, 5.59, 10.27], "O85": [6.61, 10.75, 9.64], "O86": [8.71, 9.92, 6.14], "O87": [10.83, 8.96, 1.07], "O88": [7.55, 9.1, 3.23], "O89": [2.63, 8.15, 2.28], "Zn90": [9.31, 9.74, 10.92], "Zn91": [3.38, 3.04, 2.48], "Zn92": [2.5, 2.79, 5.85], "Zn93": [7.36, 7.53, 2.01], "Zn94": [2.01, 5.19, 3.55], "Zn95": [7.1, 1.61, 10.35], "Zn96": [2.75, 7.88, 4.16], "Zn97": [6.07, 10.35, 3.41], "Zn98": [5.56, 3.35, 5.28], "Zn99": [5.35, 5.39, 3.52], "Zn100": [10.04, 3.86, 6.28], "Zn101": [10.63, 7.55, 2.73], "Zn102": [8.13, 1.13, 5.47], "Zn103": [3.49, 9.87, 9.66], "Zn104": [3.84, 5.79, 6.11], "Tl105": [6.45, 4.66, 0.59]}}, "gap_in_hse06_ev": 2.61, "gap_in_r2scan_ev": 1.39, "levels": [{"charges": "+1/0", "above_valence_edge_in_hse06_ev": 0.34, "below_conduction_edge_in_hse06_ev": 2.27, "above_valence_edge_in_r2scan_ev": 0.01, "notes_on_hse06": ["Here a carrier lies mainly on the film's atoms beyond the defect's first neighbours at charge +1, in a trap that the film has anyway or that the defect made."]}, {"charges": "0/−1", "above_valence_edge_in_hse06_ev": 2.78, "below_conduction_edge_in_hse06_ev": -0.16, "above_valence_edge_in_r2scan_ev": 1.67, "notes_on_hse06": ["Here it lies above the conduction edge, so charge −1 is at best metastable."]}, {"charges": "−1/−2", "above_valence_edge_in_hse06_ev": 2.21, "below_conduction_edge_in_hse06_ev": 0.41, "above_valence_edge_in_r2scan_ev": 1.28}, {"charges": "0/−2", "above_valence_edge_in_hse06_ev": 2.49, "below_conduction_edge_in_hse06_ev": 0.12, "above_valence_edge_in_r2scan_ev": 1.48}], "vertical_levels": [{"from_charge": "−1", "to_charge": "0", "above_valence_edge_in_hse06_ev": 1.34, "below_conduction_edge_in_hse06_ev": 1.27}, {"from_charge": "−1", "to_charge": "−2", "above_valence_edge_in_hse06_ev": 3.2, "below_conduction_edge_in_hse06_ev": -0.58, "notes_on_hse06": ["Here it lies within the conduction band."]}, {"from_charge": "−2", "to_charge": "−1", "above_valence_edge_in_hse06_ev": 1.2, "below_conduction_edge_in_hse06_ev": 1.41}], "u_by_charge_in_hse06_ev": {"−1": -0.57}, "states_in_hse06": [{"charge": "+1", "unpaired_electrons": 1, "carriers": "some trapped elsewhere in the film", "lowest_of_the_charges_tried_at_fermi_levels": "below 0.34 eV", "formation_energy_in_r2scan_ev": 2.49, "correction_included_in_hse06_ev": 0.2, "bonds_of_the_added_Tl": "O at 2.06, O at 2.16, O at 2.21, O at 2.39, O at 2.51 Å", "atoms_with_most_spin": [{"atom": "O34", "spin": 0.59, "from_the_added_atom_angstrom": 4.6, "bonds": "Zn at 1.93, Zn at 1.95, Zn at 2.07 Å"}, {"atom": "O83", "spin": 0.34, "from_the_added_atom_angstrom": 6.6, "bonds": "Zn at 1.93, Ga at 1.99, Zn at 2.12, In at 2.19 Å"}], "other_minima": [{"uncorrected_energy_over_this_in_hse06_ev": 0.08, "unpaired_electrons": 1}, {"uncorrected_energy_over_this_in_hse06_ev": 0.3, "unpaired_electrons": 1}], "unpaired_electrons_tried_in_either_method": [1], "starts": {"HSE06": 4, "r²SCAN": 15}, "largest_force_ev_per_angstrom": 0.04, "relaxed_positions_of_atoms_that_moved_over_0.15_angstrom": {"Ga2": [9.62, 5.28, 1.21], "Ga3": [8.21, 4.86, 3.75], "Ga6": [4.19, 1.03, 1.06], "Ga7": [6.48, 2.29, 2.6], "In19": [1.83, 4.65, 0.12], "In20": [3.77, 7.0, 1.15], "In29": [1.66, -0.56, 1.72], "O34": [3.78, 6.08, 4.3], "O38": [5.03, 3.01, 3.44], "O39": [0.31, 6.33, 1.07], "O40": [3.18, 0.92, 2.66], "O47": [5.73, 6.58, 2.03], "O52": [4.32, 8.67, 8.03], "O57": [6.38, 7.83, 5.4], "O60": [8.8, 6.22, 2.64], "O62": [3.03, 2.57, 0.62], "O63": [7.26, 0.93, 3.53], "O64": [8.89, 6.95, 5.49], "O67": [7.59, 3.77, 2.31], "O68": [2.97, 10.8, 0.28], "O70": [5.5, 10.46, 1.56], "O71": [9.64, 3.98, 4.42], "O73": [5.82, 2.21, 0.85], "O75": [0.63, 8.18, 6.67], "O82": [2.93, 5.08, 1.84], "O83": [3.47, 7.73, 5.84], "O89": [2.54, 8.28, 2.28], "Zn93": [7.51, 7.52, 1.91], "Zn96": [2.5, 8.15, 4.22], "Zn97": [6.05, 10.16, 3.39], "Zn99": [5.64, 6.59, 3.97], "Zn101": [10.82, 7.69, 2.7], "Tl105": [6.38, 4.66, 0.76]}}, {"charge": "0", "unpaired_electrons": 0, "lowest_of_the_charges_tried_at_fermi_levels": "above 0.34 eV and below 2.49 eV", "formation_energy_in_r2scan_ev": 2.51, "bonds_of_the_added_Tl": "O at 2.10, O at 2.10, O at 2.12, O at 2.32 Å", "other_minima": [{"uncorrected_energy_over_this_in_hse06_ev": 0.3, "unpaired_electrons": 0}], "unpaired_electrons_tried_in_either_method": [0], "starts": {"HSE06": 4, "r²SCAN": 10}, "largest_force_ev_per_angstrom": 0.021, "relaxed_positions_of_atoms_that_moved_over_0.15_angstrom": {"Tl105": [6.37, 4.57, 0.45]}}, {"charge": "−1", "unpaired_electrons": 1, "carriers": "on or beside the defect", "formation_energy_in_r2scan_ev": 4.18, "correction_included_in_hse06_ev": 0.1, "bonds_of_the_added_Tl": "O at 2.20, O at 2.23, O at 2.52 Å", "atoms_with_most_spin": [{"atom": "Tl105", "spin": 0.36}, {"atom": "O84", "spin": 0.15, "from_the_added_atom_angstrom": 2.2, "bonds": "In at 2.09, In at 2.13, Tl at 2.20 Å"}, {"atom": "O73", "spin": 0.11, "from_the_added_atom_angstrom": 2.6, "bonds": "Ga at 1.85, Zn at 1.97, Ga at 1.97 Å"}, {"atom": "O80", "spin": 0.1, "from_the_added_atom_angstrom": 2.2, "bonds": "Ga at 1.81, In at 2.08, Tl at 2.23 Å"}], "unpaired_electrons_tried_in_either_method": [1], "starts": {"HSE06": 2, "r²SCAN": 15}, "largest_force_ev_per_angstrom": 0.04, "relaxed_positions_of_atoms_that_moved_over_0.15_angstrom": {"Ga2": [9.57, 5.29, 1.19], "Ga3": [8.29, 4.71, 3.75], "Ga5": [6.29, 9.56, 11.15], "Ga6": [4.24, 0.88, 1.08], "Ga7": [6.57, 2.28, 2.62], "In29": [1.65, -0.59, 1.81], "O32": [8.13, 4.76, 7.69], "O37": [8.57, 2.51, 9.66], "O39": [0.24, 6.37, 1.05], "O60": [8.73, 6.1, 2.64], "O62": [3.2, 2.44, 0.58], "O63": [7.17, 0.85, 3.6], "O64": [8.91, 6.92, 5.46], "O66": [9.01, 2.21, 7.01], "O67": [7.98, 3.42, 2.45], "O68": [2.92, 10.7, 0.35], "O70": [5.45, 10.25, 1.6], "O73": [5.88, 1.97, 0.94], "O84": [4.93, 5.61, 10.16], "O87": [10.94, 9.09, 1.03], "Zn95": [7.13, 1.46, 10.45], "Zn97": [6.04, 10.06, 3.41], "Zn100": [9.87, 3.9, 6.42], "Zn101": [10.95, 7.71, 2.72], "Tl105": [6.38, 4.44, 0.45]}}, {"charge": "−2", "unpaired_electrons": 0, "carriers": "on or beside the defect", "lowest_of_the_charges_tried_at_fermi_levels": "above 2.49 eV", "formation_energy_in_r2scan_ev": 5.46, "correction_included_in_hse06_ev": 0.49, "bonds_of_the_added_Tl": "O at 2.31, O at 2.50, Ga at 3.02 Å", "other_minima": [{"uncorrected_energy_over_this_in_hse06_ev": 0.11, "unpaired_electrons": 0}], "unpaired_electrons_tried_in_either_method": [0, 2], "starts": {"HSE06": 3, "r²SCAN": 22}, "largest_force_ev_per_angstrom": 0.026, "relaxed_positions_of_atoms_that_moved_over_0.15_angstrom": {"Ga2": [9.55, 5.29, 1.14], "Ga3": [8.27, 4.61, 3.75], "Ga6": [4.27, 0.89, 1.09], "Ga7": [6.62, 2.13, 2.63], "In17": [-0.01, 2.59, 3.3], "In20": [3.74, 7.02, 1.1], "In21": [4.95, 1.39, 7.21], "In29": [1.64, -0.52, 1.7], "O31": [6.59, 2.36, 6.23], "O32": [8.22, 4.74, 7.66], "O34": [4.04, 5.28, 4.43], "O36": [2.58, 5.77, 7.69], "O38": [5.1, 2.75, 3.42], "O39": [0.17, 6.43, 1.07], "O40": [3.15, 0.84, 2.62], "O41": [0.25, 4.83, 9.66], "O42": [1.06, 6.65, 4.24], "O47": [5.52, 7.0, 2.2], "O50": [3.37, 1.11, 5.82], "O52": [4.37, 8.66, 8.01], "O53": [4.06, 3.52, 6.72], "O54": [4.82, 8.52, 10.6], "O55": [5.4, 5.83, 7.48], "O57": [6.39, 7.82, 5.4], "O60": [8.6, 5.98, 2.58], "O62": [3.26, 2.48, 0.61], "O63": [7.21, 0.67, 3.61], "O64": [8.94, 6.95, 5.49], "O67": [8.19, 3.09, 2.69], "O68": [2.96, 10.75, 0.27], "O70": [5.36, 10.16, 1.61], "O71": [9.87, 4.19, 4.54], "O73": [5.94, 1.83, 0.93], "O82": [2.89, 5.06, 1.83], "O83": [3.49, 7.72, 5.81], "O84": [4.94, 5.66, 10.22], "O87": [10.93, 9.16, 0.93], "O88": [7.7, 8.92, 3.18], "O89": [2.4, 8.25, 2.3], "Zn93": [7.43, 7.4, 1.92], "Zn94": [2.23, 5.2, 3.69], "Zn96": [2.54, 8.21, 4.25], "Zn97": [6.05, 9.93, 3.37], "Zn98": [5.37, 3.59, 5.13], "Zn99": [5.51, 6.46, 4.01], "Zn100": [9.91, 3.9, 6.42], "Zn101": [11.07, 7.73, 2.7], "Zn103": [3.58, 9.93, 9.53], "Zn104": [3.85, 5.69, 6.24], "Tl105": [6.18, 4.59, 0.94]}}]}